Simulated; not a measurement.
{"formula": "CoRuTe4", "space_group": "P2_1/c", "property": "orbital make-up of the electronic states", "method": {"name": "r²SCAN, with Löwdin's projections of the states", "program": "our DFT code", "known_error": "In our tests on 61 crystals, our DFT code and VASP agreed within 0.05 eV on a centre and 1 point on a share nine times in ten, but another choice of orbitals often changes a share by 10 to 60% of itself, and typically moves a centre by 0.1 eV, or by 0.3 for an early metal's d and 0.7 for a metal's p."}, "notes": ["Our DFT code projects the states on free atoms' orbitals, made orthogonal by Löwdin's method, and our own script averages over energy, so counts and shares are approximate.", "A shell's centre is the mean energy of the middle 80% of its filled states, over all its element's atoms, and its marks are the means around their 10% and 90% points. Its count includes its share of the bonds, so a formally empty shell has one too.", "Energies are from the Fermi level, and states are counted down to −12 eV, or −17 for Te 5s and Te 5p. A shell may have gaps between its marks, so its centre is a mean and needn't be a level. Weight in a distant band can pull a mark far out, and the centre too.", "Densities of states are of both spins, and are converged to about 5%, except beside narrow peaks and in dips. Those at the Fermi level are averaged over about 0.1 eV, so beside a steep edge they take in its tail.", "The rest of the states lies in shells that aren't named, such as most elements' outer s, or in no orbital, as between the atoms. Most metals' empty p shells aren't projected on, so their neighbours' counts and shares take in part of that weight.", "These states are calculated without spin–orbit coupling, which would split Te 5p.", "The remaining notes are on the crystal's structure and ground state.", "r²SCAN can give a metal moments that are too large, or that the real one lacks, and can choose the wrong order."], "structure": {"cell": {"a": 6.398, "b": 6.441, "c": 6.429, "beta": 90.25}, "sites": [["Co", "2a", 0, 0, 0], ["Ru", "2d", 0.5, 0, 0.5], ["Te", "4e", 0.1269, 0.1291, 0.627], ["Te", "4e", 0.3714, 0.627, 0.627]], "relaxed_in": "r²SCAN", "starting_structure": "a calculated one, made by putting other elements into a structure from the Materials Project or the Crystallography Open Database and relaxing it with the learned potential PET-OMat"}, "values": {"filled_shells": {"Co 3d": {"electrons_per_atom": 7.9, "centre_eV": -1.88, "lower_mark_eV": -3.8, "upper_mark_eV": -0.9}, "Ru 4d": {"electrons_per_atom": 7.5, "centre_eV": -2.37, "lower_mark_eV": -5.0, "upper_mark_eV": -1.1}, "Te 5s": {"electrons_per_atom": 1.8, "centre_eV": -12.1, "lower_mark_eV": -13.7, "upper_mark_eV": -8.1}, "Te 5p": {"electrons_per_atom": 4.1, "centre_eV": -3.99, "lower_mark_eV": -6.7, "upper_mark_eV": -1.5}}, "states_at_the_fermi_level_per_eV_per_atom": 0.32, "mean_states_per_eV_per_atom_in_ranges_from_the_fermi_level": {"−1.5 to 0 eV": 0.78, "−0.3 to 0 eV": 0.3, "0 to 0.3 eV": 0.37, "0 to 1.5 eV": 0.46}, "shares_at_the_fermi_level_percent": {"Te 5p": 48, "Co 3d": 24, "Ru 4d": 20, "Te 5s": 5, "the rest": 3}, "states_at_the_fermi_level_per_eV_per_atom_of_its_element": {"Co 3d": 0.46, "Ru 4d": 0.39, "Te 5s": 0.024, "Te 5p": 0.23}}, "ground_state": {"method": "r²SCAN", "program": "our DFT code", "energy_above_hull_meV_per_atom": 37, "magnetic_order": "ferromagnetic"}, "notes_on_the_results": {"notes": ["Within 1.5 eV of the Fermi level the density of states, per eV and atom and averaged over about 0.1 eV, is highest (1.71) at −1.15 eV. It stays above half of that from −2.28 to −0.88 eV, which reaches beyond those 1.5 eV. Within 1.5 eV of the Fermi level it is lowest (0.11) at −0.70 eV."]}, "run_times": {"this_property": ["Our DFT code, r²SCAN single point with density of states (12 atoms, 6×6×6 k-mesh, 1,100-point k-mesh for the density of states, spin-polarised): 3.5 min on 16 vCPUs (Intel Xeon)."]}}